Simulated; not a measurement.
{"formula": "NiTa2O6", "space_group": "P4_2/mnm", "property": "relaxed structure and ground state", "method": {"name": "optB86b-vdW", "program": "VASP 6.6.1", "in_general": "The crystal is relaxed with density functional theory in VASP, a plane-wave PAW code, using optB86b-vdW, a nonlocal van der Waals functional, with spin. DFT starts from a learned potential's guess (PET-MAD or PET-OMat) where that lies near the starting structure, and from the starting structure too where the guess goes far. A few collinear magnetic orders are tried wherever a moment survives, and the relaxation keeps the starting symmetry unless such an order lowers it. All this is at 0 K, for perfectly ordered crystals, without zero-point energy, spin–orbit coupling or a Hubbard U. VASP gives the energies, forces and stresses, and our own optimiser moves the atoms and the cell, with the stress corrected for the finite cutoff.", "caveats": ["This functional's exchange is a GGA's, which makes a magnetic insulator's gap far too narrow, or closes it. In our test rev-vdW-DF2 gave NiCl₂ 1.0 eV, where HSE06 gave 4.2."]}, "notes": ["This functional's exchange is a GGA's, which makes a magnetic insulator's gap far too narrow, or closes it. In our test rev-vdW-DF2 gave NiCl₂ 1.0 eV, where HSE06 gave 4.2."], "structure": {"cell": {"a": 4.745, "c": 9.079}, "sites": [["Ni", "2a", 0, 0, 0], ["Ta", "4e", 0, 0, 0.331], ["O", "4f", 0.3081, 0.3081, 0], ["O", "8j", 0.2973, 0.2973, 0.3272]], "relaxed_in": "optB86b-vdW", "starting_structure": "a measured one from the Crystallography Open Database", "before_relaxation": {"space_group": "P4_2/mnm", "cell": {"a": 4.722, "c": 9.15}, "sites": [["Ni", "2a", 0, 0, 0], ["Ta", "4e", 0, 0, 0.3316], ["O", "4f", 0.307, 0.307, 0], ["O", "8j", 0.297, 0.297, 0.327]]}}, "values": {"volume_Å3_per_atom": 11.36, "density_g_per_cm3": 8.39, "formation_energy_eV_per_atom": -2.517, "band_gap_eV": 1.36, "least_direct_gap_eV": 1.39, "magnetic_order": "antiferromagnetic", "net_spin_moment_μB_per_formula_unit": 0.0, "largest_atomic_spin_moment_μB": 1.53}, "measured": ["Measured at an unlisted temperature: a = 4.722 Å and c = 9.150 Å (Müller-Buschbaum and Wichmann, Zeitschrift für anorganische und allgemeine Chemie, 1986; COD 2002356). The relaxed volume is 0.2% larger. In the measured cell, the relaxed fractional coordinates put every atom within 0.01 Å of its measured place."], "notes_on_the_results": {"notes": ["Relaxed NiTa₂O₆: space group P4_2/mnm, 18 atoms in the primitive cell, 11.36 Å³ per atom, 8.39 g/cm³", "Neighbours: Ni has 6 O (2 at 2.07 and 4 at 2.08 Å) [NiO₆ octahedron, angles 82 to 98°]. Ta has 6 O (2 at 1.98 and 4 at 2.00 Å) [TaO₆ octahedron, angles 80 to 97°]. O1 has 2 Ta at 2.00 Å and 1 Ni at 2.07 Å. O2 has 2 Ta at 1.98 and 2.00 Å and 1 Ni at 2.08 Å. The shortest Ni–Ta distance is 3.01 Å and Ta–Ta 3.07 Å.", "Formation energy: −2.517 eV per atom, from ferromagnetic fcc Ni (space group Fm-3m), bcc Ta (space group Im-3m) and O₂ molecules.", "Magnetism: antiferromagnetic, with no net moment. Spins are opposed in half of the Ni–Ni pairs at 4.75 Å and in half at 5.65 Å. The spins form (100) layers 2.4 Å apart, two up and two down. The moments within atomic spheres, whose radii are about 0.4 of each atom's shortest bond and so grow with it, are Ni ±1.53, O1 ±0.03, O2 ±0.05 μB.", "This is the lowest state found from six collinear starts. On the structure relaxed from parallel spins, rougher runs with fewer k-points give the states these energies in meV per Ni, by the share of Ni–Ni pairs that are opposed: this order (half at 4.75 Å and half at 5.65 Å), −16.9; none at 4.75 Å and all at 5.65 Å, −1.1; none at 4.75 Å and half at 5.65 Å, −0.9; parallel, 0; all at 4.75 Å and half at 5.65 Å, +0.1. With the full k-points, and relaxed only where that promised a gain, this state lies 16.4 meV per Ni below parallel spins. Relaxing this order promised next to no gain, so its structure is the one to which the parallel start relaxed. The list leaves out the state without moments, which lies at +798.", "Band gap (optB86b-vdW): 1.36 eV, indirect. The least direct gap is 1.39 eV. That is in the zone of the magnetic cell, which is twice as large as the crystal's primitive cell and folds its bands."]}, "run_times": {"this_calculation": ["VASP, optB86b-vdW single point, 12 runs: from 58 s (18 atoms, 75 k-points, light settings) to 15 min (36 atoms, 64 k-points, spin-polarised) on 32 vCPUs, summing to 48 min.", "The learned potential PET-OMat, finite-difference Hessian to precondition DFT's relaxation (18 atoms): 11 s on 4 vCPUs (Intel Xeon).", "VASP, optB86b-vdW relaxation (18 atoms, 75 k-points, spin-polarised, 4 steps): 6.2 min on 32 vCPUs (Intel Xeon).", "VASP, optB86b-vdW single point with band energies (36 atoms, 64 k-points, bands at 105 k-points, spin-polarised): 76 min on 32 vCPUs (AMD EPYC).", "Together these used 69 vCPU-hours."]}}